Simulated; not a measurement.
{"formula": "CrRh3S4", "space_group": "P-43m", "property": "plasma frequency and Fermi velocity", "method": {"name": "r²SCAN", "program": "The DFT code and BoltzTraP2 26.3.1", "known_error": "In our tests on 28 metals, its plasma frequencies missed the measured ones by 13% in the median and were mostly too high, most of all in the magnets Fe and FeSn, at 1.7 and 2.6 times the measured."}, "notes": ["BoltzTraP2 interpolated the bands from 60 irreducible k-points. The sums over the Fermi surface are at 300 K, without spin–orbit coupling. The plasma frequency is Drude's, unscreened. All electrons are taken to have one mean free path λ, which isn't calculated. Correlations that make electrons heavier are left out."], "values": {"plasma_frequency_eV": 2.06, "rms_fermi_velocity_1e5_m_per_s": 2.29, "resistivity_times_mean_free_path_1e-16_ohm_m2": 31.2}, "structure": {"cell": {"a": 5.436}, "sites": [["Cr", "1a", 0, 0, 0], ["Rh", "3d", 0.5, 0, 0], ["S", "4e", 0.231, 0.231, 0.231]], "relaxed_in": "r²SCAN", "starting_structure": "a calculated one from the Alexandria database"}, "ground_state": {"method": "r²SCAN", "program": "dft", "energy_above_hull_meV_per_atom": 205, "magnetic_order": "none"}, "notes_on_the_results": {"notes": ["On their own k-mesh, these sums have 0.62 states per eV and atom at the Fermi level."]}, "run_times": {"this_property": ["r²SCAN single point with band energies, 2 runs (8 atoms, 7×7×7 k-mesh): 12 s (bands at 28 k-points) and 16 s (bands at 60 k-points) on 4 vCPUs (AMD EPYC).", "r²SCAN single point with band energies (8 atoms, 7×7×7 k-mesh, bands at 320 k-points): 17 s on 16 vCPUs (AMD EPYC).", "BoltzTraP2, band interpolation and Boltzmann transport, 2 runs (8 atoms, 4 bands): 3 s (28 irreducible k-points) and 3 s (60 irreducible k-points) on 4 vCPUs (Intel Xeon).", "Together these used 6.8 vCPU-minutes."]}}